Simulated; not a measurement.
{"formula": "SrCaNi(PO4)2", "space_group": "P-1", "property": "band gap", "method": {"name": "HSE06, without phonons or spin–orbit coupling", "program": "dft", "known_error": "In our tests on 44 magnetic insulators of 3d metals, HSE06 missed the measured gap, mostly an edge of absorption, by 0.7 eV on average, and was usually too wide."}, "notes": ["Whether the gap is direct is judged in the zone of the magnetic cell, which is twice as large as the crystal's primitive cell and folds its bands.", "Excitations within a partly filled d shell can absorb light far below this gap.", "The remaining notes are on the crystal's structure and ground state.", "r²SCAN+U can choose the wrong magnetic order, or give one to a crystal that really has none."], "structure": {"cell": {"a": 5.627, "b": 6.855, "c": 9.312, "alpha": 109.12, "beta": 101.34, "gamma": 98.41}, "sites": [["Sr", "2i", 0.23, 0.1931, 0.4343], ["Ca", "2i", 0.5139, 0.4238, 0.164], ["Ni", "2i", 0.1425, 0.852, 0.0585], ["P", "2i", 0.1134, 0.5827, 0.2746], ["P", "2i", 0.3434, 0.0339, 0.7998], ["O", "2i", 0.0838, 0.4095, 0.1109], ["O", "2i", 0.1094, 0.4578, 0.6596], ["O", "2i", 0.1335, 0.9666, 0.8737], ["O", "2i", 0.1452, 0.7997, 0.2578], ["O", "2i", 0.2353, 0.0048, 0.6301], ["O", "2i", 0.3541, 0.5664, 0.3797], ["O", "2i", 0.4557, 0.0999, 0.1906], ["O", "2i", 0.4887, 0.2646, 0.905]], "relaxed_in": "r²SCAN+U (U = 2.4 eV on Ni)", "starting_structure": "a calculated one from the Materials Project"}, "values": {"band_gap_eV": 4.97, "gap_type": "direct", "least_direct_gap_eV": 4.97, "sizes_of_the_largest_moments_within_atomic_spheres_μB": {"Ni": 1.72}}, "ground_state": {"method": "r²SCAN+U", "program": "dft", "energy_above_hull_meV_per_atom": 22, "band_gap_eV": 3.71, "magnetic_order": "antiferromagnetic"}, "run_times": {"this_property": ["HSE06 single point with band energies (52 atoms, 12 k-points, bands at 7 k-points, spin-polarised): 2.3 min on 32 vCPUs (AMD EPYC)."]}}